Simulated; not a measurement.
{"property": "capture of carriers at a defect's level", "host": "β-Ga₂O₃", "formula": "Ga2O3", "space_group": "C2/m", "defect": "Ge on a site of Ga next to a vacancy of O", "symbol": "Ge_Ga–v_O", "level": "(+2/+1)", "lies_on": "site 1 of Ga's 2 kinds (4 O at a mean 1.84 Å in the crystal) and site 1 of O's 3 kinds (3 Ga at a mean 1.91 Å in the crystal)", "series": ["Capture at the levels of Ge_Ga–v_O in β-Ga₂O₃", "Capture at the (+2/+1) level of Ge_Ga in β-Ga₂O₃, alone and with a neighbouring defect", "Capture at the (+2/+1) level of v_O in β-Ga₂O₃, alone and with a neighbouring defect"], "method": "Every value is calculated by DFT, and not measured, in our plane-wave PAW DFT code. Each is under its method's name: the screened hybrid HSE06; DD-r²SCAN, which is r²SCAN with a share of 1/ε∞ = 0.265 of unscreened exact exchange; the middle-range hybrid HISS; or plain r²SCAN, whose gap is too narrow. The cell has 170 sites, on r²SCAN's lattice, with one mean-value k-point and smooth cutoffs centred on 510 eV (HSE06 and HISS) and 540 eV (DD-r²SCAN and r²SCAN). Each charge's start came from a search of many sites, shapes and spins in r²SCAN and HSE06, on an earlier build. HSE06 relaxed those starts. To find two states that a downhill path joins, one charge's structure is then given the other charge and relaxed. Each method relaxed both states at those spins, and followed each along the line through the minima, with closed shells kept unpolarised. Lower electronic states were searched for at both minima's structures, and not at the other points. The points take a looser SCF tolerance than the default, which moved a test's energy by under 0.2 meV. Where the carrier leaves its orbital on the defect, the difference of the two curves is extended as a straight line. Levels have Kumagai and Oba's correction (Phys. Rev. B 89, 195205), and count from that method's own band edges. The ions beyond the cell are added, as a second vibration that a point charge displaces, to the relaxation energies, Huang–Rhys factors, light, barriers and cross-sections. Cross-sections follow Alkauskas, Yan and Van de Walle (Phys. Rev. B 90, 075202), on each method's anharmonic curves. All take HSE06's electron–phonon coupling with the bands within 26 meV of the edge, uncorrected for the cell's charge, and a point charge's Sommerfeld factor at HSE06's harmonic mean mass. That analysis is by our own code. There is no spin–orbit coupling, dispersion term, vibrational entropy or narrowing of the gap by vibrations.", "lab_check": {"result": "This kind missed most of the marks that were set before it was compared with measurements. Only its levels passed. The figures are HSE06's, mostly for Si, Ge and GaN, and no gate oxide or silicon nitride was checked.", "levels": "Passed in HSE06 and DD-r²SCAN, and missed in the other two. 55 of 57 were found, and missed by 0.13 eV on average (10% of the gap), and by up to 0.67. DD-r²SCAN's missed by 0.13, HISS's by 0.18 and r²SCAN's by 0.28. Differences within a host missed by 0.14 eV, which is 90% of their mean size, though those over 0.2 eV had the right sign in 93% of pairs. The only three in oxides (Ga₂O₃ and ZnO) were all about 0.4 eV too shallow (34 to 71% of their depth). HSE06's gaps of GaN and AlN are 8% too narrow, and the other hybrids' 5 to 16% too wide. Oxides' gaps may be further off.", "relaxation_energies": "Missed. 20 were too large by 0.17 eV on average (53% of the measured mean), as an offset and not a factor, and the other hybrids' were larger still. In GaN about 0.07 eV of that comes from how the measured ones are defined. Changes within a host were good to 28%, and those over 0.1 eV had the right sign in 96% of pairs. Ten phonon energies were 37% too low, largely as they leave out the ions beyond the cell.", "light": "Missed. All 16 energies were too low, by 0.45 eV on average (17%; DD-r²SCAN's missed by 12% and HISS's by 11%) and by up to 1.3 in ZnO, though changes over 0.2 eV within a host all had the right sign. Ten widths in GaN were within 11% on average, but their order was unreliable.", "cross_sections": "Missed badly. 30 of 44 got a value. The 16 that release under three times their relaxation energy were off by a median factor of 10, and by up to 10⁵. The other 14 were off by a median factor of about 6,000, and by up to 10¹⁰ or more, nearly all too low, as were all 7 at attractive centres.", "barriers": "Missed. The cross-sections' own had a value for only 11, which missed by 0.02 eV on average, or as much as their size. Of the 16 classical barriers on the curves, 8 were under 0.1 eV, and the rest were 0.12 to 2.3 eV. So a high barrier or a small cross-section here doesn't show that the real capture is slow."}, "known_error": "A random sample, of 69 levels of 25 defects, was repeated in HSE06 in a cell about twice as large, at one k-point. In gaps over 2 eV the levels moved by 0.3% of the gap on average, the relaxation energies by 1.5% of their mean and the barriers by 5% of theirs. In narrower gaps those were 1.3%, 7% and 27%, the last mostly in a few cases. Cross-sections typically moved under twofold, but at worst by over 10⁵ (in Ge). By the later, fuller set of those repeats, about one in nine distances between the minima, and one in seven Huang–Rhys factors, moved by 10% or more. Searching 26 crossings in all coordinates changed their barriers by about 20% of their mean, and lowered 5 by over 0.1 eV. In a small cell, VASP's HSE06 repeated 172 sums of the two relaxation energies to 0.3% of their mean in the wider gaps, and to 0.5% in the narrower. In one more it ended in another electronic state, and was 55% higher. A barrier that rests on an extended curve is rough. Searching 61 defects again, with three times the random moves, found a lower state at 7 of their 183 stable charges (4%).", "definitions": "Q is the mass-weighted distance along the straight line from the higher charge's minimum (x = 0) to the lower's (x = 1). A charge's relaxation energy is its energy at the other's structure above its own minimum. Its phonon energy is from the cell's curvature along Q about that minimum, and its Huang–Rhys factor counts the phonons in its relaxation. A barrier on the curves is the least classical energy at which the two states meet, with the carrier at its band's edge. Tunnelling or a crossing off the line can make a real activation energy far lower, and a repulsive centre's field adds to it. Marcus's is (released − λ)²/4λ, for the mean relaxation energy λ, where the two are within twofold. A capture is inverted if it releases more than the final charge's relaxation energy. Light's energies are vertical ones, between the level and that band's edge. They're given where they lie in the gap and both charges keep the carrier on the defect, and don't show that it glows. A width is at half height, for a Gaussian. It takes one vibration along the line for all those in the cell, and so is narrower than they would give wherever soft and stiff ones both take part. A cross-section is for direct capture by many phonons alone, into one final structure, and is the coefficient over √(3kT/m), with the density-of-states mass. It leaves out capture through excited or hydrogen-like states, other vibrations, Auger capture and light, so a real one can be far larger. The carrier is taken to be in its band, though many oxides trap holes by themselves. A host's atom between the sites, with an empty site beside it, has sometimes just swung aside by about 1 Å, with its bonds whole. A small v is a vacancy.", "notes_with_values_in_HSE06_unless_they_name_another_method": ["In this host HSE06 traps a hole with no defect, about 0.24 eV from its band's edge. So a defect binds one only by as much as its level is deeper than that.", "Some of these results are doubtful; see the notes after them."], "band_gap_eV": {"HSE06": 4.21, "DD-r²SCAN": 5.54, "HISS": 5.39, "r²SCAN": 3.02}, "level_above_valence_band_eV": {"HSE06": 1.58, "DD-r²SCAN": 2.38, "HISS": 2.29, "r²SCAN": 0.72}, "distance_between_the_minima_u½Å": {"HSE06": 3.21, "DD-r²SCAN": 3.19, "HISS": 3.23, "r²SCAN": 3.09}, "longest_move_of_an_atom_Å": {"HSE06": 0.29, "DD-r²SCAN": 0.29, "HISS": 0.3, "r²SCAN": 0.28}, "part_of_each_relaxation_energy_from_ions_beyond_the_cell_eV": 0.3, "states": [{"charge": 2, "net_spin_μB": 1, "structure_in_HSE06": "One Ge lies on a 4-fold site of Ga, with 3 O at 1.77 to 1.78 Å. A 3-fold site of O is empty, 1.86 Å from the Ge.", "relaxation_energy_eV": {"HSE06": 1.22, "DD-r²SCAN": 1.32, "HISS": 1.38, "r²SCAN": 1.03}, "phonon_energy_meV": {"HSE06": 27, "DD-r²SCAN": 29, "HISS": 30, "r²SCAN": 26}, "Huang_Rhys_factor": {"HSE06": 37.0, "DD-r²SCAN": 39.0, "HISS": 41.0, "r²SCAN": 32.0}}, {"charge": 1, "net_spin_μB": 0, "structure_in_HSE06": "One Ge lies on a 4-fold site of Ga, with 3 O at 1.86 to 1.91 Å. A 3-fold site of O is empty, 1.57 Å from the Ge.", "relaxation_energy_eV": {"HSE06": 1.32, "DD-r²SCAN": 1.4, "HISS": 1.47, "r²SCAN": 1.18}, "phonon_energy_meV": {"HSE06": 30, "DD-r²SCAN": 31, "HISS": 31, "r²SCAN": 29}, "Huang_Rhys_factor": {"HSE06": 38.0, "DD-r²SCAN": 40.0, "HISS": 41.0, "r²SCAN": 35.0}}], "electron_capture": {"reaction": "Ge_Ga–v_O(+2) + e⁻ → Ge_Ga–v_O(+1)", "centre": "attractive", "energy_released_eV": {"HSE06": 2.63, "DD-r²SCAN": 3.16, "HISS": 3.1, "r²SCAN": 2.3}, "barrier_rests_on_an_extended_curve_in": "r²SCAN", "Marcus's_barrier_eV": {"HSE06": 0.37, "DD-r²SCAN": 0.6, "HISS": 0.49, "r²SCAN": 0.32}, "emitted_light_eV": {"HSE06": 1.32, "DD-r²SCAN": 1.76, "HISS": 1.63, "r²SCAN": 1.11}, "its_width_at_0_K_eV": {"HSE06": 0.53, "DD-r²SCAN": 0.55, "HISS": 0.57, "r²SCAN": 0.51}, "absorbed_light_that_frees_the_carrier_eV": {"HSE06": 3.85, "DD-r²SCAN": 4.48, "HISS": 4.49}, "doubts_on_the_cross_section": "An attractive centre often captures much faster through its hydrogen-like states.", "direct_multiphonon_cross_section_at_300_K_cm²": {"HSE06": 1.9e-16, "DD-r²SCAN": 5.5e-19, "HISS": 8e-18, "r²SCAN": 1.3e-15}, "its_range_among_the_hybrids_in_decades": 2.5, "in_HSE06": {"coupling_eV_per_u½Å": 0.097, "coupling_taken_at": "Ge_Ga–v_O(+1)", "Sommerfeld_factor_at_300_K": 15.0, "coefficient_at_300_K_cm³_per_s": 4.2e-09, "cross_section_cm²": {"150 K": 4.2e-17, "450 K": 7.9e-16}, "its_activation_energy_near_300_K_eV": 0.08}}, "hole_capture": {"reaction": "Ge_Ga–v_O(+1) + h⁺ → Ge_Ga–v_O(+2)", "centre": "repulsive", "energy_released_eV": {"HSE06": 1.58, "DD-r²SCAN": 2.38, "HISS": 2.29, "r²SCAN": 0.72}, "barrier_on_the_curves_eV": {"HSE06": 0.03, "r²SCAN": 0.03}, "Marcus's_barrier_eV": {"HSE06": 0.02, "DD-r²SCAN": 0.19, "HISS": 0.13, "r²SCAN": 0.03}, "emitted_light_eV": {"HSE06": 0.36, "DD-r²SCAN": 1.06, "HISS": 0.91}, "its_width_at_0_K_eV": {"DD-r²SCAN": 0.53, "HISS": 0.54}, "absorbed_light_that_frees_the_carrier_eV": {"HSE06": 2.89, "DD-r²SCAN": 3.78, "HISS": 3.76, "r²SCAN": 1.91}, "doubts_on_the_cross_section": "With the coupling at Ge_Ga–v_O(+1) instead, HSE06 gives 7e-22 cm². A point charge overstates the repulsion of so heavy or weakly screened a carrier.", "direct_multiphonon_cross_section_at_300_K_cm²": {"HSE06": 7.4e-21, "DD-r²SCAN": 2.7e-23, "HISS": 1.8e-22, "r²SCAN": 5.6e-21}, "its_range_among_the_hybrids_in_decades": 2.4, "in_HSE06": {"coupling_eV_per_u½Å": 0.005, "coupling_taken_at": "Ge_Ga–v_O(+2)", "Sommerfeld_factor_at_300_K": 1.4e-05, "coefficient_at_300_K_cm³_per_s": 4.5e-14, "cross_section_cm²": {"150 K": 2.1e-22, "450 K": 4e-20}, "its_activation_energy_near_300_K_eV": 0.12}}, "agreement_between_methods": {"the_level_lies": {"in the gap's lower half": "HSE06, DD-r²SCAN, HISS and r²SCAN"}, "the_lower_barrier_on_the_curves_is": {"the hole's": "HSE06, DD-r²SCAN, HISS and r²SCAN"}, "the_electron's_capture_is": {"inverted": "HSE06, DD-r²SCAN, HISS and r²SCAN"}, "the_hole's_capture_is": {"inverted": "HSE06, DD-r²SCAN and HISS", "not inverted": "r²SCAN"}, "range_of_λ_among_the_hybrids_as_percent_of_its_mean": 12}, "atoms_in_HSE06": {"orbital_that_takes_the_carrier": "By Löwdin's projections at x = 0.5 and one k-point, which can make like atoms differ, it has 45% on Ge1 (mostly p), 10% on O1 (mostly p), 10% on O2 (mostly p) and 7% on O3 (mostly p), and 3% on the half of the atoms that is furthest from the defect.", "bonds_and_near_distances_that_change_most_Å_from_+2_to_+1": ["Ga1–Ge1 3.602 → 3.267", "Ga2–Ge1 3.613 → 3.278", "O3–Ge1 1.777 → 1.906", "O2–Ge1 1.771 → 1.860", "O1–Ge1 1.770 → 1.860", "Ga2–Ga1 3.387 → 3.307", "O1–Ga4 2.053 → 1.978", "O2–Ga3 2.051 → 1.978", "O4–Ga5 2.244 → 2.194"], "shortest_distances_between_a_vacancy's_neighbours_Å": ["Ga–Ga 3.39 → 3.31 (3.04 in the perfect crystal)", "Ga–Ge 3.60 → 3.27 (3.30 in the perfect crystal)", "Ga–Ge 3.61 → 3.28 (3.30 in the perfect crystal)"], "columns": "atom | place at x = 0, in Å from the defect's middle | move to x = 1, in Å | moments at x = 0 and 1, in μB | Bader charges likewise", "nearest_atoms": ["Ge1 | 0.20 0.00 0.91 | -0.05 0.00 -0.28 | 0.48 0.00 | 1.85 1.38", "O1 | 1.19 -1.45 1.13 | 0.02 0.02 0.02 | 0.10 0.00 | -1.29 -1.33", "O2 | 1.19 1.45 1.15 | 0.02 -0.02 0.02 | 0.10 0.00 | -1.29 -1.33", "O3 | -1.03 0.00 2.19 | 0.01 0.00 -0.06 | 0.08 0.00 | -1.31 -1.34", "Ga1 | 0.22 1.69 -2.27 | -0.02 -0.04 0.08 | 0.03 0.00 | 2.00 1.98", "Ga2 | 0.22 -1.70 -2.28 | -0.02 0.04 0.08 | 0.03 0.00 | 2.00 1.98", "O4 | -1.68 1.46 -2.68 | -0.02 0.02 -0.01 | 0.01 0.00 | -1.34 -1.34", "Ga3 | 3.21 1.51 1.50 | -0.05 -0.01 0.00 | 0.01 0.00 | 2.05 2.05", "Ga4 | 3.21 -1.51 1.49 | -0.05 0.01 0.00 | 0.01 0.00 | 2.05 2.05", "Ga5 | -1.58 3.09 -4.21 | 0.00 -0.02 0.03 | 0.00 0.00 | 2.04 2.04"]}, "curves_in_HSE06": {"columns": "x | Q in u½Å | the cell's energy in eV above its own minimum, of Ge_Ga–v_O(+2) | of Ge_Ga–v_O(+1). Brackets mark a point that the curve leaves out, as one charge's electrons are changing their state there or before it, and a dash one that wasn't obtained.", "points": ["-1.77 | -5.67 | 2.506 | (5.114)", "-1.26 | -4.04 | 1.377 | (4.002)", "-0.81 | -2.60 | 0.591 | 2.901", "-0.39 | -1.24 | 0.138 | 1.858", "0.00 | 0.00 | 0.000 | 1.019", "0.25 | 0.80 | 0.058 | 0.587", "0.50 | 1.61 | 0.234 | 0.265", "0.75 | 2.41 | 0.523 | 0.067", "1.00 | 3.21 | 0.920 | 0.000", "1.36 | 4.37 | 1.655 | 0.143", "1.74 | 5.60 | (2.485) | 0.599", "2.14 | 6.86 | – | 1.395", "2.56 | 8.21 | – | 2.592"]}, "host_crystal": {"primitive_cell_Å": ["0.0000 3.0398 0.0000", "-1.3888 0.0000 5.6410", "6.1283 -1.5199 0.0022"], "supercell_matrix": [[-2, -2, -1], [-4, 1, 0], [1, -1, -2]], "nearest_image_Å": 12.6, "means_over_directions_in_r²SCAN": {"optical_permittivity": 3.78, "static_permittivity": 11.0, "mean_longitudinal_optical_phonon_meV": 80}, "masses_of_one_band_and_valley_in_HSE06": {"electron": {"density_of_states": 0.27, "harmonic_mean": 0.27}, "hole": {"density_of_states": 3.7, "harmonic_mean": 3.6}}}, "notes_on_the_results": {"notes_with_values_in_HSE06_unless_they_name_another_method": ["Ge_Ga–v_O(+2) is never the lowest charge if another defect of the same atoms counts at +3 (a negative U), by at least 0.76 eV: +3 and +1 are equal at 2.31 eV from the valence band's edge, though their lowest states and its own aren't all on one kind of site.", "This Ge_Ga–v_O(+1) lies 0.03 eV above the lowest that was found at that charge, which lies on site 1 of Ga's 2 kinds (4 O at a mean 1.84 Å in the crystal) and site 3 of O's 3 kinds (3 Ga at a mean 1.87 Å in the crystal). The level between the two charges' lowest states, which needs a change of site, is at 1.54 eV from the valence band's edge.", "In the search for starts this pair at +2 lay above its separated parts at every Fermi level, so there it isn't bound, and would last only while they can't move."]}, "run_times": ["HSE06 relaxation and search for lower electronic states in our DFT code, 3 runs (169 atoms): 20 to 25 s each on one H100.", "HSE06 in our DFT code: both charges' relaxations, the points of both curves, and the searches for lower electronic states (169 atoms): 178 s on one H100.", "HSE06 relaxation of the perfect supercell, and band edges in the primitive cell, in our DFT code (170 atoms): 19 s on one H200.", "HSE06 electron–phonon couplings with the band edges in our DFT code (169 atoms): 160 s on one H100.", "DD-r²SCAN in our DFT code: both charges' relaxations, the points of both curves, and the searches for lower electronic states (169 atoms): 248 s on one H100.", "DD-r²SCAN relaxation of the perfect supercell, and band edges in the primitive cell, in our DFT code (170 atoms): 17 s on one H200.", "HISS in our DFT code: both charges' relaxations, the points of both curves, and the searches for lower electronic states (169 atoms): 233 s on one H100.", "HISS relaxation of the perfect supercell, and band edges in the primitive cell, in our DFT code (170 atoms): 51 s on one H200.", "r²SCAN in our DFT code: both charges' relaxations, the points of both curves, and the searches for lower electronic states (169 atoms): 868 s on 32 vCPUs (AMD EPYC 9755).", "r²SCAN relaxation of the perfect supercell, and band edges in the primitive cell, in our DFT code (170 atoms): 20 s on 32 vCPUs (AMD EPYC)."]}